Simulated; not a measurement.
{"formula": "SrSeO4", "space_group": "I4_1/a", "property": "electric field gradients and quadrupole couplings", "method": {"name": "r²SCAN", "program": "dft", "known_error": "In our tests on 74 crystals, 83 quadrupole couplings of various elements lay typically 10% from the measured ones, and within 25% four times in five, though small ones can be far off."}, "notes": ["The gradients are for atoms at rest. Vzz is the tensor's principal value of largest size. A coupling is the size of eQVzz/h, for the isotope's tabulated quadrupole moment Q (Stone, IAEA, INDC(NDS)-0833, 2021).", "The remaining notes are on the crystal's structure and ground state.", "The gap in r²SCAN is typically 20 to 30% too narrow, by our tests."], "structure": {"origin_choice": 2, "cell": {"a": 5.237, "c": 12.178}, "sites": [["Sr", "4a", 0, 0.25, 0.125], ["Se", "4b", 0, 0.25, 0.625], ["O", "16f", 0.1157, 0.0142, 0.6994]], "relaxed_in": "r²SCAN", "starting_structure": "a guess, made by putting other elements into another crystal's structure, and relaxing or resizing it with learned potentials"}, "values": {"sites": {"Sr": {"Vzz_1e21_V_per_m2": -0.91, "asymmetry": 0.0, "isotope": "87Sr", "quadrupole_coupling_size_MHz": 6.7, "highest_NQR_line_MHz": 1.12}, "Se": {"Vzz_1e21_V_per_m2": 1.09, "asymmetry": 0.0}, "O": {"Vzz_1e21_V_per_m2": 17.7, "asymmetry": 0.1, "Vzz_axis": "towards a neighbouring Se", "isotope": "17O", "quadrupole_coupling_size_MHz": 10.9, "highest_NQR_line_MHz": 3.28}}}, "ground_state": {"method": "r²SCAN", "program": "dft", "energy_above_hull_meV_per_atom": 9, "magnetic_order": "none"}, "notes_on_the_results": {"notes": ["Among the atoms of O, Vzz lies along 4 different directions.", "By Löwdin's projections, O's p orbital along the axis of Vzz holds 1.36 electrons, and the two across it 1.80 each on average. These counts move charge from anions to cations, so they compare only between sites with like neighbours, and to about 0.03 electron. In our tests such counts followed large changes of a gradient, but not always those of about 10%.", "The remaining notes are on the crystal's structure and ground state.", "The crystal lies 9 meV per atom above another structure of this formula, a measured one (COD 9014342) in space group P2_1/c."]}, "run_times": {"this_property": ["r²SCAN single point with electric field gradients (12 atoms, 245 k-points): 8 s on 4 vCPUs (AMD EPYC).", "r²SCAN single point (12 atoms, 245 k-points): 10 s on 4 vCPUs (AMD EPYC).", "Together these used 72 vCPU-seconds."]}}